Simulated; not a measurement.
{"formula": "Sr3Rh2O6", "space_group": "R-3c", "property": "band gap", "method": {"name": "HSE06, without phonons or spin–orbit coupling, but for the values that name the coupling", "program": "dft"}, "notes": ["If this gap lies between the filled and the empty d levels of Rh, excitations within that shell can absorb light far below it.", "HSE06's band edges were sought on its k-mesh, at points where the ground state's bands lie at or near their edges, and where its own levels pointed to a narrower gap. So a place that symmetry doesn't fix is usually taken from those bands, and is only rough.", "Coordinates of k are in the reciprocal axes of the conventional cell."], "values": {"band_gap_eV": 2.54, "gap_type": "indirect, but nearly direct", "valence_top_at": "zone-boundary point k = (0.5, 0.5, 0)", "conduction_bottom_at": "near k = (0.01, 0.2, 1.17)", "least_direct_gap_eV": 2.56, "least_direct_gap_at": "zone-boundary point k = (0.5, 0.5, 0)", "band_gap_with_spin_orbit_eV": 2.48}, "structure": {"cell": {"a": 9.473, "c": 11.416}, "sites": [["Sr", "18e", 0.3671, 0, 0.25], ["Rh", "6a", 0, 0, 0.25], ["Rh", "6b", 0, 0, 0], ["O", "36f", 0.0282, 0.1733, 0.3832]], "relaxed_in": "r²SCAN", "starting_structure": "a guess, made by putting other elements into another crystal's structure, and relaxing or resizing it with learned potentials"}, "ground_state": {"method": "r²SCAN", "program": "dft", "energy_above_hull_meV_per_atom": 16, "band_gap_eV": 1.13, "magnetic_order": "none"}, "notes_on_the_results": {"notes": ["At their nearest, the two edges' k-points lie 0.24 Å⁻¹ apart.", "The gap with spin–orbit coupling is HSE06's, less the 0.06 eV that the coupling takes from the gap in r²SCAN on this structure."], "on_the_method": {"known_error": "In our tests on 13 compounds of Ru, Rh or Os without moments, to which it gave under 2.3 eV, HSE06's gap was always wider than the measured one, by 0.35 eV on average."}}, "run_times": {"this_property": ["HSE06 single point with band energies (22 atoms, 54 k-points, bands at 3 k-points): 56 s on 16 vCPUs (AMD EPYC).", "r²SCAN+SOC single point with band energies (22 atoms, 32 k-points, with a search for the band edges over many further k-points): 18 s on 16 vCPUs (AMD EPYC).", "Together these used 20 vCPU-minutes.", "Of these, the runs added for a study of the band edges with spin–orbit coupling (methods run: r²SCAN+SOC) used 4.8 vCPU-minutes.", "A calculation may also rest on runs that weren't added for it."]}}